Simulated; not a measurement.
{"series": "A film of wurtzite Al₀.₆₇Sc₀.₃₃N (0001), 8 cation planes thick, at the polar bulk's lattice, between Mo(110) electrodes", "what_changes": "the foreign atoms at the top face", "about": "These values are gathered from the members' own records, and the series may have further members that aren't given here. A pair of members is compared in the methods that have both. The methods disagree on it if two put it in opposite orders, each by more than any stated margin, and it's otherwise too close to tell if one is within that margin. Signs are counted likewise. A percentage is null where the mean size is within the margin. Agreement between methods doesn't show that they're right.", "quantities": [{"quantity": "the electron barrier at the top electrode, with the polarisation pointing towards it, with HSE06's band edges, in eV", "methods_and_checks": ["Each is a shorted, periodic stack at 0 K, relaxed in r²SCAN+rVV10 in VASP from one domain, with interfaces that the learned potential PET-MAD proposed. The other methods are single points on that structure. The electrodes are strained onto the film, by amounts and in cells that can differ between members. An alloy is one ordered arrangement. A stack with an electrode of pure Fe, Co or Ni has collinear spin, and any other has no spin, even if it's magnetic. A barrier is the distance from the Fermi level to the film's band edge, extrapolated to its outermost cations along the straight line of the electrostatic potential at its middle's atoms, whose slope is the field. In a polar (001) fluorite that line is fitted with a tail from each face, which falls to 31% a plane, so its field is the one that the middle would have without the faces' distortions. The values with HSE06's edges are r²SCAN+rVV10's, moved by HSE06's shift of the edge in the film's bulk, so for one bulk their changes are r²SCAN+rVV10's own. These ideal interfaces miss our marks against measured ones, which are rough, oxidised and full of defects. Our 52 barriers with HSE06's edges are a mean of 0.6 eV (28%) off, counting three that we couldn't calculate as wholly wrong, and their changes between electrodes 0.47 eV (94%), with 71% of signs right. In GaN the Fermi level always came out too near the valence band, by up to 1.2 eV. In our own tests, HSE06 in the whole stack differed from its edges alone by a mean of 0.15 eV, and by up to 0.7 (25%). An electrode twice as thick moved two stacks' barriers by up to 0.07 eV (3%), and Quantum ESPRESSO matched VASP's PBEsol barriers to a mean of 0.01 eV (under 1%). Faces of nearly the same energy can have very different barriers, and the search can miss a lower one. Between HfO₂, Hf₀.₅Zr₀.₅O₂ and ZrO₂ on one electrode, beyond the usual shift between those films, 30% of the barriers differed by over 0.25 eV (14% of their mean), and the worst by 2.5 eV, which can reverse the change on switching. So such a difference may come from the face that was found, and not from the film or electrode."], "members": [{"member": "1 N removed and 1 O added for each outermost cation", "note": "The film is reconstructed at the face that the polarisation points towards, which can move a barrier by several tenths of an eV.", "HSE06's edges on r²SCAN+rVV10's line-up": 1.23}, {"member": "1/3 F added for each outermost cation", "HSE06's edges on r²SCAN+rVV10's line-up": 1.71}, {"member": "1/3 H added for each outermost cation", "HSE06's edges on r²SCAN+rVV10's line-up": 1.73}, {"member": "1/3 N removed and 1/3 O added for each outermost cation", "HSE06's edges on r²SCAN+rVV10's line-up": 1.2}, {"member": "1/3 O added for each outermost cation", "HSE06's edges on r²SCAN+rVV10's line-up": 1.59}, {"member": "no change", "HSE06's edges on r²SCAN+rVV10's line-up": 1.77}]}, {"quantity": "the electron barrier at the top electrode, with the polarisation pointing towards it, in eV", "methods_and_checks": ["Each is a shorted, periodic stack at 0 K, relaxed in r²SCAN+rVV10 in VASP from one domain, with interfaces that the learned potential PET-MAD proposed. The other methods are single points on that structure. The electrodes are strained onto the film, by amounts and in cells that can differ between members. An alloy is one ordered arrangement. A stack with an electrode of pure Fe, Co or Ni has collinear spin, and any other has no spin, even if it's magnetic. A barrier is the distance from the Fermi level to the film's band edge, extrapolated to its outermost cations along the straight line of the electrostatic potential at its middle's atoms, whose slope is the field. In a polar (001) fluorite that line is fitted with a tail from each face, which falls to 31% a plane, so its field is the one that the middle would have without the faces' distortions. These ideal interfaces miss our marks against measured ones, which are rough, oxidised and full of defects. Our 52 barriers with HSE06's edges are a mean of 0.6 eV (28%) off, counting three that we couldn't calculate as wholly wrong, and their changes between electrodes 0.47 eV (94%), with 71% of signs right. In GaN the Fermi level always came out too near the valence band, by up to 1.2 eV. In our own tests, HSE06 in the whole stack differed from its edges alone by a mean of 0.15 eV, and by up to 0.7 (25%). An electrode twice as thick moved two stacks' barriers by up to 0.07 eV (3%), and Quantum ESPRESSO matched VASP's PBEsol barriers to a mean of 0.01 eV (under 1%). Faces of nearly the same energy can have very different barriers, and the search can miss a lower one. Between HfO₂, Hf₀.₅Zr₀.₅O₂ and ZrO₂ on one electrode, beyond the usual shift between those films, 30% of the barriers differed by over 0.25 eV (14% of their mean), and the worst by 2.5 eV, which can reverse the change on switching. So such a difference may come from the face that was found, and not from the film or electrode."], "members": [{"member": "1 N removed and 1 O added for each outermost cation", "note": "The film is reconstructed at the face that the polarisation points towards, which can move a barrier by several tenths of an eV.", "r²SCAN+rVV10": 0.89, "PBEsol": 0.66, "LDA": 0.61, "RPBE": 0.77, "TASK": 1.2}, {"member": "1/3 F added for each outermost cation", "r²SCAN+rVV10": 1.37, "PBEsol": 1.11, "LDA": 1.05, "RPBE": 1.22, "TASK": 1.74}, {"member": "1/3 H added for each outermost cation", "r²SCAN+rVV10": 1.39, "PBEsol": 1.15, "LDA": 1.09, "RPBE": 1.25, "TASK": 1.74}, {"member": "1/3 N removed and 1/3 O added for each outermost cation", "r²SCAN+rVV10": 0.86, "PBEsol": 0.64, "LDA": 0.59, "RPBE": 0.74, "TASK": 1.16}, {"member": "1/3 O added for each outermost cation", "r²SCAN+rVV10": 1.25, "PBEsol": 0.99, "LDA": 0.93, "RPBE": 1.1, "TASK": 1.6}, {"member": "no change", "r²SCAN+rVV10": 1.43, "PBEsol": 1.17, "LDA": 1.11, "RPBE": 1.27, "TASK": 1.78}], "agreement": {"margin": 0.05, "all methods": {"on_each_member's_sign": {"agree": 6, "disagree": 0}, "on_each_pair's_order": {"agree": 11, "disagree": 0, "too_close_to_tell": 4}}, "PBEsol against r²SCAN+rVV10": {"on_each_member's_sign": {"agree": 6, "disagree": 0}, "on_each_pair's_order": {"agree": 12, "disagree": 0, "too_close_to_tell": 3}, "mean_difference": -0.245, "mean_absolute_difference_as_percent_of_the_mean_size": 20.4, "mean_absolute_difference_in_changes_between_members_as_percent_of_their_mean_size": 6.9}, "LDA against r²SCAN+rVV10": {"on_each_member's_sign": {"agree": 6, "disagree": 0}, "on_each_pair's_order": {"agree": 12, "disagree": 0, "too_close_to_tell": 3}, "mean_difference": -0.302, "mean_absolute_difference_as_percent_of_the_mean_size": 25.2, "mean_absolute_difference_in_changes_between_members_as_percent_of_their_mean_size": 8.7}, "RPBE against r²SCAN+rVV10": {"on_each_member's_sign": {"agree": 6, "disagree": 0}, "on_each_pair's_order": {"agree": 11, "disagree": 0, "too_close_to_tell": 4}, "mean_difference": -0.14, "mean_absolute_difference_as_percent_of_the_mean_size": 11.7, "mean_absolute_difference_in_changes_between_members_as_percent_of_their_mean_size": 6.7}, "TASK against r²SCAN+rVV10": {"on_each_member's_sign": {"agree": 6, "disagree": 0}, "on_each_pair's_order": {"agree": 11, "disagree": 0, "too_close_to_tell": 4}, "mean_difference": 0.338, "mean_absolute_difference_as_percent_of_the_mean_size": 28.2, "mean_absolute_difference_in_changes_between_members_as_percent_of_their_mean_size": 10.5}}}, {"quantity": "the electron barrier at the top electrode, with the polarisation pointing away from it, with HSE06's band edges, in eV", "methods_and_checks": ["Each is a shorted, periodic stack at 0 K, relaxed in r²SCAN+rVV10 in VASP from one domain, with interfaces that the learned potential PET-MAD proposed. The other methods are single points on that structure. The electrodes are strained onto the film, by amounts and in cells that can differ between members. An alloy is one ordered arrangement. A stack with an electrode of pure Fe, Co or Ni has collinear spin, and any other has no spin, even if it's magnetic. A barrier is the distance from the Fermi level to the film's band edge, extrapolated to its outermost cations along the straight line of the electrostatic potential at its middle's atoms, whose slope is the field. In a polar (001) fluorite that line is fitted with a tail from each face, which falls to 31% a plane, so its field is the one that the middle would have without the faces' distortions. The values with HSE06's edges are r²SCAN+rVV10's, moved by HSE06's shift of the edge in the film's bulk, so for one bulk their changes are r²SCAN+rVV10's own. These ideal interfaces miss our marks against measured ones, which are rough, oxidised and full of defects. Our 52 barriers with HSE06's edges are a mean of 0.6 eV (28%) off, counting three that we couldn't calculate as wholly wrong, and their changes between electrodes 0.47 eV (94%), with 71% of signs right. In GaN the Fermi level always came out too near the valence band, by up to 1.2 eV. In our own tests, HSE06 in the whole stack differed from its edges alone by a mean of 0.15 eV, and by up to 0.7 (25%). An electrode twice as thick moved two stacks' barriers by up to 0.07 eV (3%), and Quantum ESPRESSO matched VASP's PBEsol barriers to a mean of 0.01 eV (under 1%). Faces of nearly the same energy can have very different barriers, and the search can miss a lower one. Between HfO₂, Hf₀.₅Zr₀.₅O₂ and ZrO₂ on one electrode, beyond the usual shift between those films, 30% of the barriers differed by over 0.25 eV (14% of their mean), and the worst by 2.5 eV, which can reverse the change on switching. So such a difference may come from the face that was found, and not from the film or electrode."], "members": [{"member": "1 N removed and 1 O added for each outermost cation", "note": "The film is reconstructed at the face that the polarisation points towards, which can move a barrier by several tenths of an eV.", "HSE06's edges on r²SCAN+rVV10's line-up": 1.32}, {"member": "1/3 F added for each outermost cation", "HSE06's edges on r²SCAN+rVV10's line-up": 1.43}, {"member": "1/3 H added for each outermost cation", "HSE06's edges on r²SCAN+rVV10's line-up": 1.43}, {"member": "1/3 N removed and 1/3 O added for each outermost cation", "HSE06's edges on r²SCAN+rVV10's line-up": 1.4}, {"member": "1/3 O added for each outermost cation", "HSE06's edges on r²SCAN+rVV10's line-up": 1.74}, {"member": "no change", "HSE06's edges on r²SCAN+rVV10's line-up": 1.4}]}, {"quantity": "the electron barrier at the top electrode, with the polarisation pointing away from it, in eV", "methods_and_checks": ["Each is a shorted, periodic stack at 0 K, relaxed in r²SCAN+rVV10 in VASP from one domain, with interfaces that the learned potential PET-MAD proposed. The other methods are single points on that structure. The electrodes are strained onto the film, by amounts and in cells that can differ between members. An alloy is one ordered arrangement. A stack with an electrode of pure Fe, Co or Ni has collinear spin, and any other has no spin, even if it's magnetic. A barrier is the distance from the Fermi level to the film's band edge, extrapolated to its outermost cations along the straight line of the electrostatic potential at its middle's atoms, whose slope is the field. In a polar (001) fluorite that line is fitted with a tail from each face, which falls to 31% a plane, so its field is the one that the middle would have without the faces' distortions. These ideal interfaces miss our marks against measured ones, which are rough, oxidised and full of defects. Our 52 barriers with HSE06's edges are a mean of 0.6 eV (28%) off, counting three that we couldn't calculate as wholly wrong, and their changes between electrodes 0.47 eV (94%), with 71% of signs right. In GaN the Fermi level always came out too near the valence band, by up to 1.2 eV. In our own tests, HSE06 in the whole stack differed from its edges alone by a mean of 0.15 eV, and by up to 0.7 (25%). An electrode twice as thick moved two stacks' barriers by up to 0.07 eV (3%), and Quantum ESPRESSO matched VASP's PBEsol barriers to a mean of 0.01 eV (under 1%). Faces of nearly the same energy can have very different barriers, and the search can miss a lower one. Between HfO₂, Hf₀.₅Zr₀.₅O₂ and ZrO₂ on one electrode, beyond the usual shift between those films, 30% of the barriers differed by over 0.25 eV (14% of their mean), and the worst by 2.5 eV, which can reverse the change on switching. So such a difference may come from the face that was found, and not from the film or electrode."], "members": [{"member": "1 N removed and 1 O added for each outermost cation", "note": "The film is reconstructed at the face that the polarisation points towards, which can move a barrier by several tenths of an eV.", "r²SCAN+rVV10": 0.98, "PBEsol": 0.77, "LDA": 0.72, "RPBE": 0.87, "TASK": 1.28}, {"member": "1/3 F added for each outermost cation", "r²SCAN+rVV10": 1.09, "PBEsol": 0.85, "LDA": 0.82, "RPBE": 0.95, "TASK": 1.43}, {"member": "1/3 H added for each outermost cation", "r²SCAN+rVV10": 1.09, "PBEsol": 0.85, "LDA": 0.82, "RPBE": 0.95, "TASK": 1.44}, {"member": "1/3 N removed and 1/3 O added for each outermost cation", "r²SCAN+rVV10": 1.06, "PBEsol": 0.83, "LDA": 0.79, "RPBE": 0.93, "TASK": 1.38}, {"member": "1/3 O added for each outermost cation", "r²SCAN+rVV10": 1.4, "PBEsol": 1.13, "LDA": 1.09, "RPBE": 1.24, "TASK": 1.8}, {"member": "no change", "r²SCAN+rVV10": 1.06, "PBEsol": 0.82, "LDA": 0.79, "RPBE": 0.92, "TASK": 1.39}], "agreement": {"margin": 0.05, "all methods": {"on_each_member's_sign": {"agree": 6, "disagree": 0}, "on_each_pair's_order": {"agree": 8, "disagree": 0, "too_close_to_tell": 7}}, "PBEsol against r²SCAN+rVV10": {"on_each_member's_sign": {"agree": 6, "disagree": 0}, "on_each_pair's_order": {"agree": 8, "disagree": 0, "too_close_to_tell": 7}, "mean_difference": -0.238, "mean_absolute_difference_as_percent_of_the_mean_size": 21.4, "mean_absolute_difference_in_changes_between_members_as_percent_of_their_mean_size": 14.9}, "LDA against r²SCAN+rVV10": {"on_each_member's_sign": {"agree": 6, "disagree": 0}, "on_each_pair's_order": {"agree": 9, "disagree": 0, "too_close_to_tell": 6}, "mean_difference": -0.275, "mean_absolute_difference_as_percent_of_the_mean_size": 24.7, "mean_absolute_difference_in_changes_between_members_as_percent_of_their_mean_size": 11.3}, "RPBE against r²SCAN+rVV10": {"on_each_member's_sign": {"agree": 6, "disagree": 0}, "on_each_pair's_order": {"agree": 8, "disagree": 0, "too_close_to_tell": 7}, "mean_difference": -0.137, "mean_absolute_difference_as_percent_of_the_mean_size": 12.3, "mean_absolute_difference_in_changes_between_members_as_percent_of_their_mean_size": 12.6}, "TASK against r²SCAN+rVV10": {"on_each_member's_sign": {"agree": 6, "disagree": 0}, "on_each_pair's_order": {"agree": 9, "disagree": 0, "too_close_to_tell": 6}, "mean_difference": 0.34, "mean_absolute_difference_as_percent_of_the_mean_size": 30.5, "mean_absolute_difference_in_changes_between_members_as_percent_of_their_mean_size": 27.0}}}, {"quantity": "the upward polarisation in the film's middle, as a share of the bulk's at the same strain, after relaxing from the upward state", "methods_and_checks": ["Each is a shorted, periodic stack at 0 K, relaxed in r²SCAN+rVV10 in VASP from one domain, with interfaces that the learned potential PET-MAD proposed. The other methods are single points on that structure. The electrodes are strained onto the film, by amounts and in cells that can differ between members. An alloy is one ordered arrangement. A stack with an electrode of pure Fe, Co or Ni has collinear spin, and any other has no spin, even if it's magnetic. The barriers' changes on switching also miss our mark. Eight are a mean of 0.7 eV (130%) from measured ones, which is worse than guessing no change. SrRuO₃'s screening length on BaTiO₃ is 2.1 and 3.4 times two measured ones. An electrode twice as thick moved two stacks' changes by 0.05 eV (14 and 10%). Faces of nearly the same energy can have very different barriers, and the search can miss a lower one. Between HfO₂, Hf₀.₅Zr₀.₅O₂ and ZrO₂ on one electrode, beyond the usual shift between those films, 30% of the barriers differed by over 0.25 eV (14% of their mean), and the worst by 2.5 eV, which can reverse the change on switching. So such a difference may come from the face that was found, and not from the film or electrode."], "members": [{"member": "1 N removed and 1 O added for each outermost cation", "note": "The film is reconstructed at the face that the polarisation points towards, which can move a barrier by several tenths of an eV.", "r²SCAN+rVV10": 0.99}, {"member": "1/3 F added for each outermost cation", "r²SCAN+rVV10": 1.02}, {"member": "1/3 H added for each outermost cation", "r²SCAN+rVV10": 1.03}, {"member": "1/3 N removed and 1/3 O added for each outermost cation"}, {"member": "1/3 O added for each outermost cation", "r²SCAN+rVV10": 1.01}, {"member": "no change", "r²SCAN+rVV10": 1.03}]}, {"quantity": "the downward polarisation in the film's middle, as a share of the bulk's at the same strain, after relaxing from the downward state", "methods_and_checks": ["Each is a shorted, periodic stack at 0 K, relaxed in r²SCAN+rVV10 in VASP from one domain, with interfaces that the learned potential PET-MAD proposed. The other methods are single points on that structure. The electrodes are strained onto the film, by amounts and in cells that can differ between members. An alloy is one ordered arrangement. A stack with an electrode of pure Fe, Co or Ni has collinear spin, and any other has no spin, even if it's magnetic. The barriers' changes on switching also miss our mark. Eight are a mean of 0.7 eV (130%) from measured ones, which is worse than guessing no change. SrRuO₃'s screening length on BaTiO₃ is 2.1 and 3.4 times two measured ones. An electrode twice as thick moved two stacks' changes by 0.05 eV (14 and 10%). Faces of nearly the same energy can have very different barriers, and the search can miss a lower one. Between HfO₂, Hf₀.₅Zr₀.₅O₂ and ZrO₂ on one electrode, beyond the usual shift between those films, 30% of the barriers differed by over 0.25 eV (14% of their mean), and the worst by 2.5 eV, which can reverse the change on switching. So such a difference may come from the face that was found, and not from the film or electrode."], "members": [{"member": "1 N removed and 1 O added for each outermost cation", "note": "The film is reconstructed at the face that the polarisation points towards, which can move a barrier by several tenths of an eV.", "r²SCAN+rVV10": 1.03}, {"member": "1/3 F added for each outermost cation", "r²SCAN+rVV10": 1.01}, {"member": "1/3 H added for each outermost cation", "r²SCAN+rVV10": 1.02}, {"member": "1/3 N removed and 1/3 O added for each outermost cation", "r²SCAN+rVV10": 1.03}, {"member": "1/3 O added for each outermost cation", "r²SCAN+rVV10": 1.01}]}, {"quantity": "the top electrode's electron barrier with the polarisation pointing away from it, less that with it pointing towards it, in eV", "methods_and_checks": ["Each is a shorted, periodic stack at 0 K, relaxed in r²SCAN+rVV10 in VASP from one domain, with interfaces that the learned potential PET-MAD proposed. The other methods are single points on that structure. The electrodes are strained onto the film, by amounts and in cells that can differ between members. An alloy is one ordered arrangement. A stack with an electrode of pure Fe, Co or Ni has collinear spin, and any other has no spin, even if it's magnetic. A barrier is the distance from the Fermi level to the film's band edge, extrapolated to its outermost cations along the straight line of the electrostatic potential at its middle's atoms, whose slope is the field. In a polar (001) fluorite that line is fitted with a tail from each face, which falls to 31% a plane, so its field is the one that the middle would have without the faces' distortions. A cubic electrode on a perovskite starts from one registry in both polarities, and otherwise each polarity has its own lowest interfaces. A change in their bonding can outweigh the imperfect screening, and reverse the sign. The barriers' changes on switching also miss our mark. Eight are a mean of 0.7 eV (130%) from measured ones, which is worse than guessing no change. SrRuO₃'s screening length on BaTiO₃ is 2.1 and 3.4 times two measured ones. An electrode twice as thick moved two stacks' changes by 0.05 eV (14 and 10%). Faces of nearly the same energy can have very different barriers, and the search can miss a lower one. Between HfO₂, Hf₀.₅Zr₀.₅O₂ and ZrO₂ on one electrode, beyond the usual shift between those films, 30% of the barriers differed by over 0.25 eV (14% of their mean), and the worst by 2.5 eV, which can reverse the change on switching. So such a difference may come from the face that was found, and not from the film or electrode."], "members": [{"member": "1 N removed and 1 O added for each outermost cation", "note": "The film is reconstructed at the face that the polarisation points towards, which can move a barrier by several tenths of an eV."}, {"member": "1/3 F added for each outermost cation", "r²SCAN+rVV10": -0.29, "LDA": -0.23, "RPBE": -0.27, "TASK": -0.31}, {"member": "1/3 H added for each outermost cation", "r²SCAN+rVV10": -0.3, "PBEsol": -0.3, "LDA": -0.28, "RPBE": -0.29, "TASK": -0.3}, {"member": "1/3 N removed and 1/3 O added for each outermost cation", "RPBE": 0.18}, {"member": "1/3 O added for each outermost cation", "r²SCAN+rVV10": 0.15, "PBEsol": 0.14, "LDA": 0.16, "RPBE": 0.14}, {"member": "no change", "r²SCAN+rVV10": -0.37, "PBEsol": -0.34, "LDA": -0.32, "RPBE": -0.35, "TASK": -0.4}]}, {"quantity": "the top electrode's effective screening length, in Å", "methods_and_checks": ["Each is a shorted, periodic stack at 0 K, relaxed in r²SCAN+rVV10 in VASP from one domain, with interfaces that the learned potential PET-MAD proposed. The other methods are single points on that structure. The electrodes are strained onto the film, by amounts and in cells that can differ between members. An alloy is one ordered arrangement. A stack with an electrode of pure Fe, Co or Ni has collinear spin, and any other has no spin, even if it's magnetic. A barrier is the distance from the Fermi level to the film's band edge, extrapolated to its outermost cations along the straight line of the electrostatic potential at its middle's atoms, whose slope is the field. In a polar (001) fluorite that line is fitted with a tail from each face, which falls to 31% a plane, so its field is the one that the middle would have without the faces' distortions. The effective screening length is ε₀ times the barrier's change on switching, over the displacement field's. A cubic electrode on a perovskite starts from one registry in both polarities, and otherwise each polarity has its own lowest interfaces. A change in their bonding can outweigh the imperfect screening, and reverse the sign. The barriers' changes on switching also miss our mark. Eight are a mean of 0.7 eV (130%) from measured ones, which is worse than guessing no change. SrRuO₃'s screening length on BaTiO₃ is 2.1 and 3.4 times two measured ones. An electrode twice as thick moved two stacks' changes by 0.05 eV (14 and 10%). Faces of nearly the same energy can have very different barriers, and the search can miss a lower one. Between HfO₂, Hf₀.₅Zr₀.₅O₂ and ZrO₂ on one electrode, beyond the usual shift between those films, 30% of the barriers differed by over 0.25 eV (14% of their mean), and the worst by 2.5 eV, which can reverse the change on switching. So such a difference may come from the face that was found, and not from the film or electrode."], "members": [{"member": "1 N removed and 1 O added for each outermost cation", "note": "The film is reconstructed at the face that the polarisation points towards, which can move a barrier by several tenths of an eV."}, {"member": "1/3 F added for each outermost cation", "r²SCAN+rVV10": -0.012}, {"member": "1/3 H added for each outermost cation", "r²SCAN+rVV10": -0.012}, {"member": "1/3 N removed and 1/3 O added for each outermost cation", "r²SCAN+rVV10": 0.008}, {"member": "1/3 O added for each outermost cation", "r²SCAN+rVV10": 0.006}, {"member": "no change", "r²SCAN+rVV10": -0.015}]}, {"quantity": "the built-in voltage, as the top's electron barrier less the bottom's at no displacement field, in V", "methods_and_checks": ["Each is a shorted, periodic stack at 0 K, relaxed in r²SCAN+rVV10 in VASP from one domain, with interfaces that the learned potential PET-MAD proposed. The other methods are single points on that structure. The electrodes are strained onto the film, by amounts and in cells that can differ between members. An alloy is one ordered arrangement. A stack with an electrode of pure Fe, Co or Ni has collinear spin, and any other has no spin, even if it's magnetic. A barrier is the distance from the Fermi level to the film's band edge, extrapolated to its outermost cations along the straight line of the electrostatic potential at its middle's atoms, whose slope is the field. In a polar (001) fluorite that line is fitted with a tail from each face, which falls to 31% a plane, so its field is the one that the middle would have without the faces' distortions. The four built-in voltages that we checked against measurements were a mean of 1.3 V (about 190%) off, and two had the wrong sign. Faces of nearly the same energy can have very different barriers, and the search can miss a lower one. Between HfO₂, Hf₀.₅Zr₀.₅O₂ and ZrO₂ on one electrode, beyond the usual shift between those films, 30% of the barriers differed by over 0.25 eV (14% of their mean), and the worst by 2.5 eV, which can reverse the change on switching. So such a difference may come from the face that was found, and not from the film or electrode."], "members": [{"member": "1 N removed and 1 O added for each outermost cation", "note": "The film is reconstructed at the face that the polarisation points towards, which can move a barrier by several tenths of an eV."}, {"member": "1/3 F added for each outermost cation", "r²SCAN+rVV10": 0.03, "PBEsol": 0.03, "LDA": 0.02, "RPBE": 0.03, "TASK": 0.04}, {"member": "1/3 H added for each outermost cation", "r²SCAN+rVV10": -0.01, "PBEsol": 0.0, "LDA": -0.01, "RPBE": 0.0, "TASK": -0.01}, {"member": "1/3 N removed and 1/3 O added for each outermost cation", "PBEsol": -0.24, "LDA": -0.24, "RPBE": -0.24, "TASK": -0.29}, {"member": "1/3 O added for each outermost cation", "r²SCAN+rVV10": 0.14, "PBEsol": 0.12, "RPBE": 0.13, "TASK": 0.16}]}, {"quantity": "the energy polarised upwards less downwards, in J/m²", "methods_and_checks": ["Each is a shorted, periodic stack at 0 K, relaxed in r²SCAN+rVV10 in VASP from one domain, with interfaces that the learned potential PET-MAD proposed. The other methods are single points on that structure. The electrodes are strained onto the film, by amounts and in cells that can differ between members. An alloy is one ordered arrangement. A stack with an electrode of pure Fe, Co or Ni has collinear spin, and any other has no spin, even if it's magnetic. These energies have no measured values to be checked against. Faces of nearly the same energy can have very different barriers, and the search can miss a lower one. Between HfO₂, Hf₀.₅Zr₀.₅O₂ and ZrO₂ on one electrode, beyond the usual shift between those films, 30% of the barriers differed by over 0.25 eV (14% of their mean), and the worst by 2.5 eV, which can reverse the change on switching. So such a difference may come from the face that was found, and not from the film or electrode."], "members": [{"member": "1 N removed and 1 O added for each outermost cation", "note": "The film is reconstructed at the face that the polarisation points towards, which can move a barrier by several tenths of an eV.", "r²SCAN+rVV10": -0.76, "PBEsol": -0.91, "LDA": -0.95, "RPBE": -0.7}, {"member": "1/3 F added for each outermost cation", "LDA": -0.05, "RPBE": -0.29}, {"member": "1/3 H added for each outermost cation", "r²SCAN+rVV10": -0.32, "PBEsol": -0.33, "LDA": -0.35, "RPBE": -0.31}, {"member": "1/3 N removed and 1/3 O added for each outermost cation", "r²SCAN+rVV10": -0.23, "PBEsol": -0.29, "LDA": -0.31}, {"member": "1/3 O added for each outermost cation", "r²SCAN+rVV10": -0.67, "PBEsol": -0.62, "LDA": -0.61, "RPBE": -0.65}]}, {"quantity": "the energy of the change, with the film polarised upwards, in eV for each atom or OH added, removed or replaced, against the gases' molecules", "methods_and_checks": ["Each is a shorted, periodic stack at 0 K, relaxed in r²SCAN+rVV10 in VASP from one domain, with interfaces that the learned potential PET-MAD proposed. The other methods are single points on that structure. The electrodes are strained onto the film, by amounts and in cells that can differ between members. An alloy is one ordered arrangement. A stack with an electrode of pure Fe, Co or Ni has collinear spin, and any other has no spin, even if it's magnetic. These energies have no measured values to be checked against. Faces of nearly the same energy can have very different barriers, and the search can miss a lower one. Between HfO₂, Hf₀.₅Zr₀.₅O₂ and ZrO₂ on one electrode, beyond the usual shift between those films, 30% of the barriers differed by over 0.25 eV (14% of their mean), and the worst by 2.5 eV, which can reverse the change on switching. So such a difference may come from the face that was found, and not from the film or electrode."], "members": [{"member": "1 N removed and 1 O added for each outermost cation", "note": "The film is reconstructed at the face that the polarisation points towards, which can move a barrier by several tenths of an eV.", "r²SCAN+rVV10": -2.76, "PBEsol": -2.69, "LDA": -2.77, "RPBE": -2.75}, {"member": "1/3 F added for each outermost cation", "r²SCAN+rVV10": -4.02, "PBEsol": -3.52, "LDA": -3.91, "RPBE": -3.21}, {"member": "1/3 H added for each outermost cation", "r²SCAN+rVV10": -0.6, "PBEsol": -0.66, "LDA": -0.82, "RPBE": -0.33}, {"member": "1/3 N removed and 1/3 O added for each outermost cation", "r²SCAN+rVV10": -3.02, "PBEsol": -2.95, "LDA": -3.03, "RPBE": -2.96}, {"member": "1/3 O added for each outermost cation", "r²SCAN+rVV10": -4.62, "PBEsol": -4.3, "LDA": -4.77, "RPBE": -3.81}], "agreement": {"margin": 0.05, "all methods": {"on_each_member's_sign": {"agree": 5, "disagree": 0}, "on_each_pair's_order": {"agree": 10, "disagree": 0}}, "PBEsol against r²SCAN+rVV10": {"on_each_member's_sign": {"agree": 5, "disagree": 0}, "on_each_pair's_order": {"agree": 10, "disagree": 0}, "mean_difference": 0.18, "mean_absolute_difference_as_percent_of_the_mean_size": 6.8, "mean_absolute_difference_in_changes_between_members_as_percent_of_their_mean_size": 14.7}, "LDA against r²SCAN+rVV10": {"on_each_member's_sign": {"agree": 5, "disagree": 0}, "on_each_pair's_order": {"agree": 10, "disagree": 0}, "mean_difference": -0.056, "mean_absolute_difference_as_percent_of_the_mean_size": 3.3, "mean_absolute_difference_in_changes_between_members_as_percent_of_their_mean_size": 8.6}, "RPBE against r²SCAN+rVV10": {"on_each_member's_sign": {"agree": 5, "disagree": 0}, "on_each_pair's_order": {"agree": 10, "disagree": 0}, "mean_difference": 0.392, "mean_absolute_difference_as_percent_of_the_mean_size": 13.0, "mean_absolute_difference_in_changes_between_members_as_percent_of_their_mean_size": 25.3}}}, {"quantity": "the energy of the change, with the film polarised downwards, in eV for each atom or OH added, removed or replaced, against the gases' molecules", "methods_and_checks": ["Each is a shorted, periodic stack at 0 K, relaxed in r²SCAN+rVV10 in VASP from one domain, with interfaces that the learned potential PET-MAD proposed. The other methods are single points on that structure. The electrodes are strained onto the film, by amounts and in cells that can differ between members. An alloy is one ordered arrangement. A stack with an electrode of pure Fe, Co or Ni has collinear spin, and any other has no spin, even if it's magnetic. These energies have no measured values to be checked against. Faces of nearly the same energy can have very different barriers, and the search can miss a lower one. Between HfO₂, Hf₀.₅Zr₀.₅O₂ and ZrO₂ on one electrode, beyond the usual shift between those films, 30% of the barriers differed by over 0.25 eV (14% of their mean), and the worst by 2.5 eV, which can reverse the change on switching. So such a difference may come from the face that was found, and not from the film or electrode."], "members": [{"member": "1 N removed and 1 O added for each outermost cation", "note": "The film is reconstructed at the face that the polarisation points towards, which can move a barrier by several tenths of an eV.", "r²SCAN+rVV10": -2.32, "PBEsol": -2.16, "LDA": -2.22, "RPBE": -2.34}, {"member": "1/3 F added for each outermost cation", "r²SCAN+rVV10": -3.64, "PBEsol": -3.36, "LDA": -3.83, "RPBE": -2.71}, {"member": "1/3 H added for each outermost cation", "r²SCAN+rVV10": -0.04, "RPBE": 0.21}, {"member": "1/3 N removed and 1/3 O added for each outermost cation", "r²SCAN+rVV10": -2.63, "PBEsol": -2.44, "LDA": -2.51, "RPBE": -2.64}, {"member": "1/3 O added for each outermost cation", "r²SCAN+rVV10": -3.46, "PBEsol": -3.23, "LDA": -3.71, "RPBE": -2.7}]}]}